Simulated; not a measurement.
{"formula": "MnFe2SnN", "space_group": "P4/mmm", "property": "relaxed structure and formation energy", "method": {"name": "r²SCAN", "program": "dft", "known_error": "On magnetic metals in our tests, it missed measured formation enthalpies by 0.08 eV per atom and volumes by 2% on average. Its competing phases and elements may have used any of our builds. Put on one zero, their energies agreed within 0.13 meV per atom in nine of ten, but about one magnetic run in fifty ended in another state."}, "notes": ["A learned potential took the relaxation's first steps, and DFT finished it. No distortion of lower symmetry was looked for, except any that an order of spins or orbitals brings, so the crystal may be unstable against one.", "The values with spin–orbit coupling rest on a further run, with no atom moved and the spins started along c. All the others leave it out.", "The hull is built from a list of measured and predicted phases of these elements, in the same method. Most of those were relaxed by a learned potential and then loosely by DFT, which in a few left the potential's cell as it was.", "In our tests the cohesive energies of 22 transition metals missed by 0.4 eV per atom on average, and a compound carries its elements' errors in proportion.", "The states at the Fermi level are averaged over about 0.1 eV.", "Our list of phases has no other structure of this formula, so none was compared.", "r²SCAN can give a metal moments that are too large, or that the real one lacks, and can choose the wrong order.", "r²SCAN puts the magnetic metals Cr, Fe and Co too low in energy beside many of their compounds, so this crystal's energy above the hull may be too high."], "values": {"formation_energy_eV_per_atom": -0.07, "energy_above_hull_meV_per_atom": 165, "cohesive_energy_eV_per_atom": 4.19, "band_gap_eV": 0.0, "states_at_fermi_level_per_eV_per_atom": 0.42, "unenhanced_sommerfeld_coefficient_mJ_per_K2_per_mol_of_atoms": 0.99, "density_g_per_cm3": 7.84, "volume_Å3_per_atom": 12.69, "magnetic_order": "ferrimagnetic", "kind_of_order_is_decided_in_this_method": true, "net_moment_μB_per_formula_unit": 1.72, "formation_energy_with_spin_orbit_eV_per_atom": -0.069, "band_gap_with_spin_orbit_eV": 0.0, "states_at_fermi_level_with_spin_orbit_per_eV_per_atom": 0.43, "dimensions_of_bonding": 3, "is_polar": false, "nearest_neighbours_Å": {"Fe–N": 1.96, "Mn–N": 2.06, "Mn–Sn": 2.77}, "neighbours": {"Mn": "2 N at 2.06 Å (180° apart), 4 Sn at 2.77 Å and 8 Fe at 2.85 Å", "Fe": "2 N at 1.96 Å (180° apart), 4 Fe at 2.77 Å, 4 Mn at 2.85 Å and 4 Sn at 2.85 Å", "Sn": "4 Mn at 2.77 Å and 8 Fe at 2.85 Å [cuboctahedron]", "N": "4 Fe at 1.96 Å and 2 Mn at 2.06 Å [NFe₄Mn₂ octahedron]"}, "shortest_distances_of_other_pairs_Å": {"Mn–Mn": 3.92, "Sn–Sn": 3.92}, "lowest_mixture_of_other_formulas": [{"formula": "MnN", "space_group": "Fm-3m", "share_of_atoms": 0.4, "formation_energy_eV_per_atom": -0.587, "structure_is_from": "the Materials Project"}, {"formula": "Fe", "share_of_atoms": 0.4}, {"formula": "Sn", "share_of_atoms": 0.2}], "energy_above_that_mixture_meV_per_atom": 165}, "structure": {"cell": {"a": 3.923, "c": 4.122}, "sites": [["Mn", "1a", 0, 0, 0], ["Fe", "2e", 0, 0.5, 0.5], ["Sn", "1c", 0.5, 0.5, 0], ["N", "1b", 0, 0, 0.5]], "relaxed_in": "r²SCAN", "before_relaxation": {"source": "a calculated one from the Alexandria database", "space_group": "P4/mmm", "cell": {"a": 3.916, "c": 3.912}, "sites": [["Mn", "1a", 0, 0, 0], ["Fe", "2e", 0, 0.5, 0.5], ["Sn", "1c", 0.5, 0.5, 0], ["N", "1b", 0, 0, 0.5]]}}, "notes_on_the_results": {"notes": ["The formation energy is relative to antiferromagnetic δ-Mn (lower in r²SCAN than its usual form), ferromagnetic bcc Fe, grey Sn and N₂ molecules."]}, "run_times": {"relaxation_and_ground_state": ["The learned potential PET-OMat, first guess at the structure, which DFT may not use (5 atoms): 7 s on 4 vCPUs (AMD EPYC).", "r²SCAN single point, 19 runs (spin-polarised): from 7 s (5 atoms, 700 k-points, light settings) to 26 s (10 atoms, 360 k-points, light settings) on 4 vCPUs (AMD EPYC), summing to 4.6 min.", "r²SCAN single point, 3 runs (10 atoms, spin-polarised): from 9 s (7×7×7 k-mesh, light settings) to 18 s (9×9×9 k-mesh) on 16 vCPUs (AMD EPYC), summing to 41 s.", "r²SCAN relaxation, 2 runs (5 atoms, spin-polarised): 21 s (588 k-points, 5 steps) and 30 s (640 k-points, 10 steps) on 4 vCPUs (AMD EPYC).", "r²SCAN relaxation, 2 runs (spin-polarised): 9 s (5 atoms, 1,296 k-points, 5 steps) and 19 s (10 atoms, 7×7×7 k-mesh, 6 steps) on 16 vCPUs (AMD EPYC).", "r²SCAN single point with band energies (5 atoms, 1,296 k-points, bands at 292 k-points, spin-polarised): 11 s on 16 vCPUs (AMD EPYC).", "r²SCAN single point with density of states (5 atoms, 384 k-points, 3,072-point k-mesh for the density of states, spin-polarised): 15 s on 4 vCPUs (AMD EPYC).", "r²SCAN+SOC single point with density of states (5 atoms, 384 k-points, 3,072-point k-mesh for the density of states): 23 s on 16 vCPUs (AMD EPYC).", "Together these used 51 vCPU-minutes."]}}